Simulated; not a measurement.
{"formula": "In2Te2S", "space_group": "C2/m", "property": "one free layer's structure and bands, and the energy to peel it off the crystal", "method": {"name": "r²SCAN+rVV10, with HSE06 for the gap that is marked so", "program": "dft", "known_error": "In our tests its exfoliation energies lay within the wide scatter of measurements for three crystals and 35% under the one measurement for a fourth, the gaps of 11 monolayers were on average a fifth narrower than tunnelling spectra give on a substrate (which itself narrows them), and the ionisation energies of three dichalcogenides were within 0.15 eV of the usual values on a substrate, so that with the narrow gaps their affinities came out 0.4 to 0.6 eV too large, while wide-gap BN's ionisation energy was 1.5 eV too small. Those tests were all without HSE06."}, "notes": ["The layer's other figures leave out spin–orbit coupling.", "The layer was relaxed with about 14 Å of vacuum between its images, keeping its symmetry, and wasn't tested for distortions or unstable vibrations. Its cell is converged to about 0.3% by its stress, with any steps made between relaxations in fixed cells.", "The space group and the ground state are the bulk crystal's, as are the sizes of the errors in the later notes, though their warnings about the method hold for the layer too.", "The remaining notes are on the crystal's structure and ground state.", "The gap in r²SCAN+rVV10 is typically 20 to 30% too narrow, by our tests.", "With spin–orbit coupling a gap in r²SCAN+rVV10 is usually too narrow, so it needn't be nearer the real one than the gap without."], "caution": "Some of these results are doubtful; see the notes after them.", "structure": {"free_layer": {"layer_group_in_its_standard_setting": "p2_1/m11", "cell": {"a": 4.315, "b": 11.718, "gamma": 90.0}, "columns": ["element", "x", "y", "height_Å"], "atoms": [["In", 0.75, 0.0757, -1.206], ["In", 0.75, 0.3816, -0.526], ["In", 0.25, 0.6184, 0.526], ["In", 0.25, 0.9243, 1.206], ["Te", 0.25, 0.9227, -1.677], ["Te", 0.75, 0.6167, -1.331], ["Te", 0.25, 0.3833, 1.331], ["Te", 0.75, 0.0773, 1.677], ["S", 0.75, 0.2533, -2.393], ["S", 0.25, 0.7467, 2.393]], "relaxed_in": "r²SCAN+rVV10"}, "bulk_crystal": {"cell": {"a": 15.414, "b": 4.317, "c": 11.884, "beta": 118.47}, "sites": [["In", "4i", 0.1514, 0, 0.0056], ["In", "4i", 0.2192, 0, 0.3619], ["Te", "4i", 0.1454, 0, 0.5438], ["Te", "4i", 0.3676, 0, 0.1578], ["S", "4i", 0.0816, 0, 0.1502]], "relaxed_in": "r²SCAN+rVV10", "starting_structure": "a calculated one from the Alexandria database"}}, "values": {"exfoliation_energy_meV_per_Å2": 15.6, "exfoliation_energy_meV_per_atom": 80, "layer_band_gap_eV": 1.65, "layer_gap_is_direct": true, "layer_valence_top_at": "Γ", "layer_conduction_bottom_at": "Γ", "layer_band_gap_hse06_eV": 2.1, "layer_band_gap_with_spin_orbit_eV": 1.58, "layer_ionisation_energy_eV": 5.91, "layer_electron_affinity_eV": 4.26, "layer_magnetic_order": "none", "layer_thickness_between_outermost_nuclei_Å": 4.79, "layer_strain_when_freed_percent": {"least": -1.4, "greatest": -0.1}, "layer_spacing_in_the_crystal_Å": 6.77, "shortest_contact_between_layers_Å": 3.16}, "ground_state": {"method": "r²SCAN+rVV10", "program": "dft", "energy_above_hull_meV_per_atom": 65, "magnetic_order": "none"}, "notes_on_the_results": {"notes": ["Where the edges lie is less sure than the gap, since other valleys may come close.", "In HSE06, by the DFT code, at the same positions and without spin–orbit coupling, the layer's gap is 2.10 eV, direct or nearly so. The crystal's gap in HSE06 is 1.92 eV.", "In the DFT code's r²SCAN+rVV10, the layer's gap is 1.58 eV with spin–orbit coupling and 1.65 eV without.", "The shortest contact between the crystal's layers is In–S, which may be partly a chemical bond, unlike those in the van der Waals crystals of our tests."]}, "run_times": {"this_property": ["r²SCAN+rVV10 single point, 17 runs (10 atoms): from 10 s (48 k-points) to 16 s (12 k-points, cell with vacuum) on 4 vCPUs (AMD EPYC), summing to 3.5 min.", "r²SCAN+rVV10 relaxation in a fixed cell, 4 runs (10 atoms, 12 k-points, cell with vacuum): from 8 s (5 steps) to 12 s (6 steps) on 16 vCPUs (AMD EPYC), summing to 40 s.", "r²SCAN+rVV10 single point with band energies, 4 runs (10 atoms, 12 k-points, cell with vacuum): from 6 s (bands at 13 k-points) to 15 s (bands at 39 k-points) on 16 vCPUs (AMD EPYC), summing to 41 s.", "HSE06 single point with band energies (10 atoms, 6 k-points, bands at 3 k-points, cell with vacuum): 18 s on 32 vCPUs (AMD EPYC).", "HSE06 single point with band energies (10 atoms, 54 k-points, bands at 4 k-points): 34 s on 16 vCPUs (AMD EPYC).", "r²SCAN+rVV10+SOC single point with band energies (10 atoms, 8 k-points, bands at 12 k-points, cell with vacuum): 30 s on 16 vCPUs (AMD EPYC).", "Together these used 62 vCPU-minutes."]}}